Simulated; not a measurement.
{"material": "amorphous SiO₂/largely crystalline HfO₂ with an oxide layer of Be, at 10.9×10¹⁴ cations/cm²", "family": "thinner and thicker dipole layers between amorphous silica and largely crystalline hafnia", "design": {"dopant": "Be", "codopant": null, "share": 50, "cations": 12}, "added_cations_1e14_per_cm2": {"Be": 10.88}, "method": "Learned potentials made this structure. NEP89 quenched the two films, and PET-MAD relaxed them, and then, with every mass set to 25 u, melted the middle of the stack at 5000 K, held it at 3200 K for 4.5 ps, cooled it to 1400 K in 9 ps and then to 100 K, and relaxed it. r²SCAN at 500 eV (PAW, Γ point, dipole correction) then relaxed it for up to 12 steps, towards 0.12 eV/Å. Atoms tagged 0 stayed where the potentials put them, and those tagged 2 moved as one body. The undoped stacks' and crystalline oxides' values were calculated beforehand in the DFT code, with the same PAW files. A threshold shift is the vacuum step of a blank, which is the same stack with a layer of HfO₂, less this stack's. The blank's layer has as many cations as this one. What HSE06 adds to the blank is taken from a blank with eight. No cell was tested for whether bonds still join the silica to the hafnia.", "check_against_measurements": "At this dose the method failed its check. With La, Al and Y, mean shifts from the blank were 0.37 V off, where predicting no shift gives 0.29, though the three came out in the measured order. From the stack with no layer, which wasn't the check's zero, they were 0.20 V off. The measured values were interpolated or scaled from other doses, and the other elements and quantities are unchecked at this one. No measured shift was compared for Be.", "limits": "There is no silicon channel, gate metal or fixed charge, and the layer was put at the interface by hand. The potentials have no explicit long-range electrostatics. PET-MAD's energies favour large dipoles more than r²SCAN's do, so it probably exaggerates differences between layers. The slab's free faces can set its gap. The melt's height is fixed by an assumed volume for each oxide, which the added thickness mostly repeats.", "note": "This is one small glass. Its step scatters from glass to glass by 0.6 to 1.2 V, depending on the layer, so only the mean of many is a prediction. A state's shares are as the DFT code divides it among the atoms, and another division would give other shares.", "zero_of_the_shifts": "The blank only adds HfO₂ to HfO₂, which should shift nothing, yet its vacuum step lies 0.41 ± 0.05 V from that of the stack with no layer, for an unknown cause. So the zero of these shifts is unsure by about that much, and those from the blank were mostly more negative than the measured ones. This layer's mean shift is negative from the blank and positive from the stack with no layer, so the calculation doesn't show which way it moves a threshold.", "threshold_shift_of_all_cells_V": {"mean": -0.054, "standard_error": 0.084, "cells": 128, "mean_from_the_stack_with_no_layer": 0.356}, "r2SCAN": {"vacuum_step_hafnia_less_silica_eV": -2.288, "slab_gap_eV": 3.765, "highest_filled_state_shares": {"O": 0.96, "Si": 0.04, "Hf": 0.0, "Be": 0.0}, "lowest_empty_state_shares": {"O": 0.4, "Si": 0.0, "Hf": 0.6, "Be": 0.0}, "threshold_shift_V": 1.031, "largest_force_left_eV_per_angstrom": 0.044, "dopants": {"Be": {"effective_coordination_number": 3.14, "oxygen_bond_angstrom": 1.554, "share_of_its_oxygens_on_Si": 0.3, "share_of_its_oxygens_on_Hf": 0.8}}, "Si_O_Si_bridges": 42, "oxygens_on_one_Si": 12, "O_O_bonds": 0}, "HSE06_on_that_structure": {"vacuum_step_hafnia_less_silica_eV": -2.433, "slab_gap_eV": 4.902}, "structure_from_the_learned_potentials": {"cell_angstrom": [10.5, 10.5, 28.0], "elements": "O Si Si O O Si Si O O Si O O Si O O O O O Si O O O O O O O O O Si O O Si O O O Si Si O O O Si O O O Si O O Si O O Si Si Si O Si O O O O Si O O Si Si Si O Si Si O O O O Hf Hf O Hf Hf O O O Hf Hf O O O O O O O O O O Hf O O O Hf Hf Hf O O O O O O Hf O Hf O O O O O O O O O Hf Hf Hf O O O Hf O O O Hf O O Hf Hf Hf O O Hf O O Hf O O Hf O Hf O Be O O O Be Be O Be Be O Be Be O Be O Be Be Be O O O O Be", "tags": "100010111110100100110000101010101110111100001000010111000110101000100110121112112212122212122221121221112221121211222221211111121211212222111122111111111111111111111111", "positions_angstrom": [[10.132, 0.078, 9.944], [2.773, 7.508, 6.108], [5.548, 6.995, 6.912], [3.584, 1.217, 7.853], [2.494, 0.768, 13.02], [3.217, 6.475, 8.618], [10.442, 5.105, 10.695], [2.614, 5.775, 13.762], [3.536, 0.371, 10.58], [3.866, 0.39, 12.216], [8.148, 2.538, 9.371], [2.497, 7.604, 7.708], [2.179, 1.717, 14.295], [8.548, 8.969, 5.95], [0.393, 4.509, 6.687], [8.636, 9.323, 11.829], [6.854, 7.806, 7.424], [10.115, 5.268, 9.05], [3.918, 1.493, 9.44], [2.182, 8.005, 12.31], [9.142, 8.653, 8.52], [6.147, 5.694, 6.151], [2.276, 0.732, 5.721], [8.913, 0.657, 7.487], [1.124, 4.41, 11.686], [10.33, 0.14, 5.343], [5.289, 3.534, 14.036], [8.212, 4.478, 7.394], [8.797, 0.061, 10.858], [4.796, 1.503, 5.571], [9.134, 4.23, 11.161], [2.027, 4.667, 6.64], [2.798, 6.668, 10.16], [0.675, 1.48, 14.884], [5.481, 1.985, 9.712], [0.05, 9.358, 8.941], [5.013, 3.564, 9.457], [4.88, 1.666, 12.303], [7.312, 9.656, 14.085], [4.622, 9.731, 13.05], [6.69, 4.342, 6.851], [7.545, 0.778, 5.227], [4.416, 7.71, 5.956], [2.776, 3.269, 6.231], [8.558, 8.817, 13.381], [5.593, 3.934, 7.994], [2.401, 5.958, 5.673], [9.656, 5.201, 7.502], [9.346, 6.672, 6.891], [6.954, 3.245, 11.888], [8.824, 0.057, 5.955], [1.533, 4.591, 13.278], [1.592, 7.495, 10.925], [1.104, 8.577, 9.849], [1.202, 10.078, 6.048], [2.55, 5.073, 8.129], [4.798, 6.534, 8.272], [0.203, 6.626, 11.141], [3.424, 3.069, 9.608], [6.364, 1.635, 5.984], [5.406, 4.731, 10.438], [6.475, 1.238, 7.566], [8.312, 2.856, 10.961], [3.366, 1.736, 6.338], [7.773, 1.135, 8.55], [0.888, 9.844, 7.639], [6.024, 2.475, 13.03], [8.456, 7.984, 7.216], [6.737, 3.186, 5.739], [3.305, 1.394, 15.497], [7.572, 0.086, 9.772], [1.851, 8.677, 5.455], [2.73, 0.511, 17.45], [4.485, 2.224, 22.347], [9.544, 10.074, 19.16], [8.029, 3.797, 18.562], [1.128, 6.155, 18.346], [2.734, 1.076, 22.771], [5.024, 5.81, 15.093], [8.441, 7.258, 13.472], [2.732, 10.142, 21.244], [6.237, 10.14, 21.242], [2.341, 3.262, 13.826], [4.485, 3.477, 20.766], [6.419, 7.911, 15.711], [6.237, 8.768, 22.712], [9.735, 8.766, 22.724], [7.996, 8.729, 20.761], [8.963, 8.959, 16.805], [2.733, 6.328, 22.773], [9.453, 3.463, 15.934], [4.485, 0.753, 20.956], [9.732, 4.887, 21.248], [7.984, 6.005, 20.953], [6.236, 1.075, 22.77], [4.317, 9.484, 17.104], [6.361, 6.257, 16.648], [4.484, 7.475, 22.344], [4.24, 3.408, 18.66], [0.977, 8.729, 20.761], [7.987, 3.479, 20.764], [2.559, 7.421, 19.035], [6.084, 9.866, 18.975], [4.821, 1.554, 17.784], [0.984, 0.756, 20.955], [2.731, 4.888, 21.251], [4.483, 6.002, 20.958], [0.81, 3.08, 18.596], [6.117, 4.337, 19.093], [6.236, 3.517, 22.718], [2.601, 9.893, 19.144], [7.987, 0.756, 20.952], [8.841, 0.922, 15.602], [9.981, 9.247, 14.058], [0.984, 3.478, 20.768], [2.73, 8.768, 22.712], [6.234, 6.327, 22.771], [7.987, 2.223, 22.346], [6.234, 4.889, 21.248], [5.452, 2.328, 15.862], [4.486, 8.727, 20.761], [7.373, 5.145, 14.949], [1.144, 4.405, 16.978], [5.249, 9.216, 14.925], [6.597, 7.392, 18.442], [4.137, 3.854, 16.682], [9.998, 4.698, 19.112], [7.986, 7.475, 22.344], [2.617, 2.152, 18.743], [9.73, 3.515, 22.722], [8.466, 8.411, 18.595], [10.267, 10.005, 15.782], [0.981, 7.476, 22.345], [2.587, 4.676, 19.11], [9.731, 6.323, 22.773], [9.735, 10.137, 21.246], [9.734, 1.072, 22.773], [0.982, 6.004, 20.957], [4.669, 8.179, 18.667], [9.384, 2.262, 18.721], [1.79, 6.863, 16.532], [3.288, 5.577, 15.862], [2.734, 3.518, 22.723], [0.984, 2.222, 22.35], [7.003, 3.128, 16.8], [5.894, 5.001, 14.124], [6.417, 5.674, 12.803], [0.309, 4.811, 14.278], [8.822, 1.498, 11.678], [8.092, 4.233, 15.987], [7.637, 6.067, 13.666], [0.685, 1.105, 17.587], [9.893, 0.849, 18.446], [7.472, 0.48, 14.962], [10.16, 7.39, 18.744], [5.585, 0.091, 17.658], [2.342, 8.216, 15.968], [1.692, 9.542, 16.365], [2.774, 7.351, 13.513], [4.422, 6.512, 17.411], [9.768, 2.1, 15.35], [1.696, 8.629, 19.37], [0.166, 4.36, 15.704], [8.12, 5.332, 17.302], [6.814, 1.728, 14.204], [3.411, 7.998, 14.857], [6.114, 0.314, 16.044], [6.245, 4.835, 11.619]]}, "structure_after_r2SCAN": {"cell_angstrom": [10.5, 10.5, 28.0], "elements": "O Si Si O O Si Si O O Si O O Si O O O O O Si O O O O O O O O O Si O O Si O O O Si Si O O O Si O O O Si O O Si O O Si Si Si O Si O O O O Si O O Si Si Si O Si Si O O O O Hf Hf O Hf Hf O O O Hf Hf O O O O O O O O O O Hf O O O Hf Hf Hf O O O O O O Hf O Hf O O O O O O O O O Hf Hf Hf O O O Hf O O O Hf O O Hf Hf Hf O O Hf O O Hf O O Hf O Hf O Be O O O Be Be O Be Be O Be Be O Be O Be Be Be O O O O Be", "tags": "100010111110100100110000101010101110111100001000010111000110101000100110121112112212122212122221121221112221121211222221211111121211212222111122111111111111111111111111", "positions_angstrom": [[10.131, 0.082, 9.941], [2.773, 7.508, 6.108], [5.548, 6.995, 6.912], [3.584, 1.217, 7.853], [2.37, 0.728, 12.862], [3.217, 6.475, 8.618], [10.431, 5.084, 10.656], [2.589, 5.767, 13.544], [3.48, 0.31, 10.475], [3.766, 0.353, 12.101], [8.166, 2.537, 9.348], [2.497, 7.604, 7.708], [2.085, 1.713, 14.109], [8.548, 8.969, 5.95], [0.393, 4.509, 6.687], [8.57, 9.272, 11.719], [6.854, 7.806, 7.424], [10.115, 5.268, 9.05], [3.887, 1.484, 9.417], [2.148, 8.082, 12.247], [9.142, 8.653, 8.52], [6.147, 5.694, 6.151], [2.276, 0.732, 5.721], [8.913, 0.657, 7.487], [1.153, 4.326, 11.502], [10.33, 0.14, 5.343], [5.222, 3.562, 13.851], [8.212, 4.478, 7.394], [8.779, 0.057, 10.826], [4.796, 1.503, 5.571], [9.119, 4.225, 11.16], [2.027, 4.667, 6.64], [2.783, 6.658, 10.158], [0.574, 1.522, 14.683], [5.438, 1.996, 9.702], [0.05, 9.358, 8.941], [4.933, 3.562, 9.421], [4.728, 1.671, 12.207], [7.246, 9.631, 13.958], [4.543, 9.719, 12.935], [6.69, 4.342, 6.851], [7.545, 0.778, 5.227], [4.416, 7.71, 5.956], [2.776, 3.269, 6.231], [8.501, 8.798, 13.272], [5.593, 3.934, 7.994], [2.401, 5.958, 5.673], [9.656, 5.201, 7.502], [9.346, 6.672, 6.891], [6.888, 3.25, 11.762], [8.824, 0.057, 5.955], [1.534, 4.564, 13.082], [1.569, 7.48, 10.9], [1.07, 8.536, 9.823], [1.202, 10.078, 6.048], [2.55, 5.073, 8.129], [4.798, 6.534, 8.272], [0.211, 6.581, 11.179], [3.357, 3.042, 9.578], [6.364, 1.635, 5.984], [5.237, 4.747, 10.41], [6.475, 1.238, 7.566], [8.304, 2.854, 10.933], [3.366, 1.736, 6.338], [7.773, 1.135, 8.55], [0.888, 9.844, 7.639], [5.916, 2.472, 12.857], [8.456, 7.984, 7.216], [6.737, 3.186, 5.739], [3.206, 1.384, 15.308], [7.547, 0.094, 9.759], [1.851, 8.677, 5.455], [2.599, 0.522, 17.225], [4.32, 2.244, 22.101], [9.37, 10.108, 18.922], [7.879, 3.819, 18.334], [0.957, 6.168, 18.106], [2.569, 1.095, 22.525], [4.92, 5.812, 14.907], [8.442, 7.24, 13.41], [2.567, 10.161, 20.997], [6.073, 10.16, 20.996], [2.332, 3.25, 13.662], [4.32, 3.496, 20.519], [6.308, 7.892, 15.576], [6.072, 8.787, 22.466], [9.57, 8.786, 22.477], [7.831, 8.748, 20.514], [8.818, 8.978, 16.574], [2.568, 6.348, 22.526], [9.331, 3.492, 15.667], [4.32, 0.772, 20.71], [9.568, 4.906, 21.002], [7.82, 6.024, 20.706], [6.071, 1.095, 22.524], [4.201, 9.512, 16.894], [6.217, 6.222, 16.482], [4.32, 7.494, 22.098], [4.081, 3.431, 18.419], [0.812, 8.748, 20.514], [7.822, 3.498, 20.517], [2.386, 7.434, 18.805], [5.946, 9.892, 18.766], [4.702, 1.582, 17.59], [0.819, 0.775, 20.708], [2.567, 4.907, 21.004], [4.319, 6.022, 20.711], [0.658, 3.087, 18.354], [5.959, 4.382, 18.843], [6.072, 3.536, 22.472], [2.448, 9.898, 18.908], [7.822, 0.775, 20.705], [8.733, 0.951, 15.417], [9.934, 9.281, 13.892], [0.819, 3.497, 20.522], [2.566, 8.787, 22.465], [6.07, 6.346, 22.524], [7.822, 2.242, 22.099], [6.07, 4.908, 21.001], [5.338, 2.333, 15.654], [4.321, 8.747, 20.514], [7.259, 5.157, 14.77], [1.013, 4.396, 16.744], [5.172, 9.214, 14.796], [6.432, 7.401, 18.25], [4.009, 3.862, 16.449], [9.854, 4.714, 18.876], [7.822, 7.494, 22.097], [2.464, 2.171, 18.494], [9.566, 3.534, 22.475], [8.306, 8.432, 18.35], [10.156, 10.038, 15.612], [0.816, 7.495, 22.098], [2.419, 4.69, 18.871], [9.567, 6.342, 22.526], [9.57, 10.156, 20.999], [9.57, 1.091, 22.526], [0.818, 6.023, 20.71], [4.505, 8.188, 18.443], [9.226, 2.281, 18.465], [1.62, 6.866, 16.295], [3.17, 5.6, 15.655], [2.57, 3.537, 22.477], [0.819, 2.241, 22.104], [6.879, 3.167, 16.579], [5.814, 5.032, 13.94], [6.362, 5.742, 12.641], [0.29, 4.798, 14.047], [8.786, 1.489, 11.664], [7.985, 4.255, 15.782], [7.568, 6.091, 13.525], [0.533, 1.098, 17.36], [9.719, 0.871, 18.187], [7.37, 0.472, 14.804], [10.007, 7.425, 18.519], [5.458, 0.122, 17.46], [2.188, 8.208, 15.748], [1.585, 9.549, 16.153], [2.755, 7.343, 13.374], [4.257, 6.51, 17.221], [9.657, 2.117, 15.122], [1.533, 8.641, 19.128], [0.067, 4.361, 15.458], [8.014, 5.36, 17.104], [6.68, 1.688, 14.02], [3.335, 7.958, 14.73], [6.029, 0.326, 15.894], [6.185, 4.865, 11.494]]}, "run_times": ["melt and quench of 2 cells with the learned potential PET-MAD, 64 runs (168 atoms): 2,757 to 4,748 s each on 4 vCPUs (AMD EPYC, Intel Xeon).", "r²SCAN relaxation, 128 runs (168 atoms): 110 to 756 s each on 16 vCPUs (AMD EPYC, Intel Xeon).", "HSE06 single point, 4 runs (168 atoms): 396 to 638 s each on 16 vCPUs (AMD EPYC, Intel Xeon)."]}